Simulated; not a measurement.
{"formula": "BaMg4Cu", "space_group": "Pmma", "property": "orbital make-up of the electronic states", "method": {"name": "r²SCAN, with Löwdin's projections of the states", "program": "our DFT code", "known_error": "In our tests on 61 crystals, our DFT code and VASP agreed within 0.05 eV on a centre and 1 point on a share nine times in ten, but another choice of orbitals often changes a share by 10 to 60% of itself, and typically moves a centre by 0.1 eV, or by 0.3 for an early metal's d and 0.7 for a metal's p."}, "notes": ["Our DFT code projects the states on free atoms' orbitals, made orthogonal by Löwdin's method, and our own script averages over energy, so counts and shares are approximate.", "A shell's centre is the mean energy of the middle 80% of its filled states, over all its element's atoms, and its marks are the means around their 10% and 90% points. Its count includes its share of the bonds, so a formally empty shell has one too.", "Energies are from the Fermi level, and states are counted down to −12 eV, or −17 for Ba 5p. A shell may have gaps between its marks, so its centre is a mean and needn't be a level. Weight in a distant band can pull a mark far out, and the centre too.", "Densities of states are of both spins, and are converged to about 5%, except beside narrow peaks and in dips. Those at the Fermi level are averaged over about 0.1 eV, so beside a steep edge they take in its tail.", "The empty d shell of Ba is projected on for the shares, and not for the counts.", "The d shell of Ba is wide enough to take in part of the neighbours' states, so its weight at the Fermi level can be too high.", "These states are calculated without spin–orbit coupling, which would split Ba 5p."], "caution": "Some of these results are doubtful; see the notes after them.", "structure": {"cell": {"a": 8.936, "b": 4.31, "c": 8.22}, "sites": [["Ba", "2e", 0.25, 0, 0.4125], ["Mg", "2a", 0, 0, 0], ["Mg", "2f", 0.25, 0.5, 0.0453], ["Mg", "4j", 0.0706, 0.5, 0.7299], ["Cu", "2e", 0.25, 0, 0.8262]], "relaxed_in": "r²SCAN", "starting_structure": "a calculated one from the Alexandria database"}, "values": {"filled_shells": {"Ba 5p": {"electrons_per_atom": 6.0, "centre_eV": -13.99, "lower_mark_eV": -14.1, "upper_mark_eV": -13.9}, "Cu 3d": {"electrons_per_atom": 9.9, "centre_eV": -3.13, "lower_mark_eV": -3.4, "upper_mark_eV": -2.7}}, "states_at_the_fermi_level_per_eV_per_atom": 0.65, "mean_states_per_eV_per_atom_in_ranges_from_the_fermi_level": {"−1.5 to 0 eV": 0.49, "−0.3 to 0 eV": 0.6, "0 to 0.3 eV": 0.57, "0 to 1.5 eV": 0.49}, "shares_at_the_fermi_level_percent": {"Ba 5d": 35, "Cu 3d": 1, "the rest": 64}, "states_at_the_fermi_level_per_eV_per_atom_of_its_element": {"Ba 5d": 1.34, "Cu 3d": 0.055}}, "ground_state": {"method": "r²SCAN", "program": "our DFT code", "energy_above_hull_meV_per_atom": 34, "magnetic_order": "none"}, "notes_on_the_results": {"notes": ["Within 1.5 eV of the Fermi level the density of states, per eV and atom and averaged over about 0.1 eV, is highest (0.75) at +1.40 eV. Within 1.5 eV of the Fermi level it is lowest (0.31) at +0.90 eV.", "The rest of the states lies in shells that aren't named, such as most elements' outer s, or in no orbital, as between the atoms. At the Fermi level it is so large that the named shells are a poor description. Most metals' empty p shells aren't projected on, so their neighbours' counts and shares take in part of that weight."]}, "run_times": {"this_property": ["Our DFT code, r²SCAN single point with density of states, 2 runs (12 atoms, 160 k-points, 960-point k-mesh for the density of states): 34 to 35 s each on 16 vCPUs (AMD EPYC).", "Of these, the runs added for the analysis of the shells (methods run: r²SCAN) used 9.1 vCPU-minutes.", "Of these, the runs added for the analysis of the Fermi level (methods run: r²SCAN) used 9.3 vCPU-minutes.", "A calculation may also rest on runs that weren't added for it."]}}